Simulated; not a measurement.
{"formula": "Mg7Pd2Zn", "space_group": "P3m1", "property": "optical response and colour of a metal", "method": {"name": "r²SCAN", "program": "dft", "known_error": "In our tests on 21 metals, its reflectance near 633 nm missed the measured one by 4 percentage points in the median, but by 19 to 28 in copper, TiN and AuAl₂, and in an earlier test by 38 in VN."}, "notes": ["The spectrum is that of independent particles, without local fields or spin–orbit coupling. The free electrons' damping isn't calculated, but taken as 0.1 eV. The transitions between bands are smeared by 0.1 eV, and their lifetimes, which would smooth peaks and dips, are left out.", "A reflectance is a flat surface's at normal incidence, and the colour is that of its mirror reflection in daylight. They and ε are means over polarisations. The film is free-standing and has that mean ε, and the sunlight is AM1.5G. The sphere is far smaller than the wavelength, and a value for a range is a mean over photon energy. The dip is the lowest clear local minimum from 390 to 750 nm, and its place is only rough.", "The lowest plasmon is taken as the first energy at which ε₁ rises through zero with an ε₂ under 2, or under 5 if that zero is sharp. The strongest peak of energy loss can lie far higher. Over 8 eV ε₁ often grazes zero, so the plasmon can be many eV wide, and another zero could have counted. Its energy hasn't been tested against measurement."], "values": {"unscreened_plasma_energy_of_free_electrons_eV": 6.11, "least_unscreened_plasma_energy_over_polarisations_eV": 5.73, "polarisation_of_plasmon_and_onset": "none, as they are those of the mean ε", "lowest_plasmon_eV": 10.32, "interband_onset_eV": null, "reflectance_percent": {"450 nm": 71, "550 nm": 79, "633 nm": 75, "650 nm": 73}, "permittivity_at_633_nm": {"ε1": -16, "ε2": 18}, "dip_in_reflectance": {"wavelength_nm": 690, "reflectance_percent": 68}, "interband_ε2": {"0.5 eV": 119, "0.75 eV": 56, "1 eV": 32, "1.25 eV": 19, "1.5 eV": 12, "2 eV": 16, "3 eV": 5.7, "5 eV": 2.0}, "plasmonic_quality_−ε1/ε2_at_633_nm": 0.89, "colour_CIELAB": {"L*": 91, "a*": -4, "b*": 5, "C*": 6}, "sunlight_absorbed_by_an_opaque_piece_percent": 20, "daylight_through_a_10_nm_film_percent": 28, "width_of_hyperbolic_range_eV": 0.0, "absorption_of_a_small_sphere_in_water_um2_per_um3": {"400 to 700 nm": 18, "700 to 1350 nm": 3.0}, "mean_interband_ε2_from_800_to_2500_nm": 41}, "structure": {"cell": {"a": 4.571, "c": 11.072}, "sites": [["Mg", "1a", 0, 0, 0], ["Mg", "1a", 0, 0, 0.2598], ["Mg", "1a", 0, 0, 0.5307], ["Mg", "1b", "1/3", "2/3", 0.3702], ["Mg", "1b", "1/3", "2/3", 0.852], ["Mg", "1c", "2/3", "1/3", 0.1411], ["Mg", "1c", "2/3", "1/3", 0.6941], ["Pd", "1a", 0, 0, 0.766], ["Pd", "1b", "1/3", "2/3", 0.1152], ["Zn", "1c", "2/3", "1/3", 0.4214]], "relaxed_in": "r²SCAN", "starting_structure": "a calculated one from the Alexandria database"}, "ground_state": {"method": "r²SCAN", "program": "dft", "energy_above_hull_meV_per_atom": 105, "magnetic_order": "none"}, "notes_on_the_results": {"notes": ["The free electrons' plasma energy is 6.11 eV (6.3 across c and 5.7 along c). With the transitions between bands, the lowest plasmon lies at 10.32 eV, where the mean ε₁ rises through zero and ε₂, with the free electrons' part, is 0.84.", "Up to 8 eV, the mean ε₂ of the transitions between bands has a local peak of 17 at 2.0 eV. It is already over 1 at 0.3 eV, the lowest energy that is looked at, so no onset is given. A clear window, in which it stays under 1 just above the plasmon, is looked for only where the plasmon lies under 5 eV.", "At 633 nm, by axis, ε is −15 + 23i across c and −19 + 7.2i along c. Depending on the polarisation, it reflects 70% across c and 86% along c, a contrast of 16 points.", "Between 0.5 and 5 eV, a small sphere of it in water absorbs with its most prominent peak at 1.76 eV, where its cross-section for each volume is 10 μm² per μm³ and ε is −7.5 + 12i for the polarisation that absorbs most. By 5 eV that cross-section has risen further, to 264. The sphere's plasmon needs ε₁ near −3.5 and a small ε₂."]}, "run_times": {"this_property": ["r²SCAN single point with independent-particle optics (10 atoms, 400 k-points, 129 bands, k·p interpolation between the k-points): 2.6 min on 4 vCPUs (Intel Xeon)."]}}